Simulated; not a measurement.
{"formula": "CoSeO4·5H2O", "space_group": "P-1", "property": "surface energy and band edges", "of": {"face": "(0 1 -1)", "termination": "H (out of OH3), with H (out of OH) at 0.41 Å, O at 0.52 Å, half a plane of O at 0.73 Å, H at 0.83 Å, H at 1.20 Å, half a plane of O at 1.41 Å, O (out of OH) at 1.76 Å, SeH at 1.94 Å, OH2 (out of OH3) at 2.15 Å and H at 2.37 Å beneath it as cut"}, "method": {"name": "r²SCAN+U+rVV10 (U = 2.3 eV on Co) on a slab, with HSE06 for the band edges that are marked so", "program": "dft", "known_error": "Magnets with a gap are untested, and on ten faces of other crystals ionisation energies were on average 0.8 eV too low in r²SCAN and 0.4 eV off in HSE06, and up to 1.7 and 1.1 too low. No slab in those tests had a U."}, "notes": ["The slab was started in the crystal's magnetic order, and no other was tried at the face.", "The band edges are the crystal's own, and leave out the face's states in the gap.", "Layers, chains or molecules can stay where the learned potential left them, with forces under the limit, so the outer atoms' moves are unsure.", "The moments are sizes, for each element's outermost atoms, however deep those lie. Each is within a sphere whose radius is about 0.4 of its atom's shortest bond, so a change in that bond at the face changes the value by that alone.", "The cut isn't flat, but goes round some atoms.", "The cut breaks 2.5 Co–O (2.16 Å) bonds per nm², besides 5.0 H···O (1.77 to 1.86 Å) hydrogen bonds, for the two new faces together.", "In the slab's middle, the orbitals that have a U started from the crystal's own filling. Near its faces they went on from a thinner slab's, which had started from that too. The free atoms were slightly shaken. The outer ions' other fillings weren't searched, and one may lie lower.", "The slab is bare and stoichiometric. A learned potential (PET-OMat) chose its cut and starting positions, from which r²SCAN+U+rVV10 relaxed it, with its middle held. A reconstruction may have been missed.", "The remaining notes are on the crystal's structure and ground state.", "In our tests on oxides, the gap in r²SCAN with a U missed measured ones by 0.5 eV on average, and was about as often too wide as too narrow.", "r²SCAN+U+rVV10 can choose the wrong magnetic order, or give one to a crystal that really has none."], "caution": "Some of these results are doubtful; see the notes after them.", "structure": {"cell": {"a": 6.16, "b": 6.263, "c": 10.448, "alpha": 76.26, "beta": 81.86, "gamma": 70.99}, "sites": [["Co", "1a", 0, 0, 0], ["Co", "1g", 0, 0.5, 0.5], ["H", "2i", 0.1091, 0.1583, 0.709], ["H", "2i", 0.1052, 0.3138, 0.0949], ["H", "2i", 0.1681, 0.6217, 0.8866], ["H", "2i", 0.2244, 0.789, 0.5109], ["H", "2i", 0.2693, 0.9395, 0.298], ["H", "2i", 0.2449, 0.6087, 0.6475], ["H", "2i", 0.3015, 0.1062, 0.3772], ["H", "2i", 0.3454, 0.1596, 0.6293], ["H", "2i", 0.3498, 0.1742, 0.8711], ["H", "2i", 0.4399, 0.898, 0.8944], ["Se", "2i", 0.3569, 0.528, 0.2109], ["O", "2i", 0.0278, 0.7321, 0.9164], ["O", "2i", 0.145, 0.6922, 0.5754], ["O", "2i", 0.1753, 0.791, 0.1733], ["O", "2i", 0.1797, 0.1961, 0.6209], ["O", "2i", 0.2923, 0.4109, 0.3646], ["O", "2i", 0.3056, 0.0327, 0.9018], ["O", "2i", 0.3522, 0.3646, 0.1104], ["O", "2i", 0.3476, 0.9437, 0.3715], ["O", "2i", 0.3822, 0.4479, 0.7967]], "relaxed_in": "r²SCAN+U+rVV10 (U = 2.3 eV on Co)", "starting_structure": "a calculated one from the Materials Project", "slab": {"atoms": 210, "thickness_A": 23.2, "surface_cell": {"a": 6.16, "b": 13.19, "gamma": 78.5}}}, "values": {"surface_energy_J_per_m2": 0.32, "ionisation_energy_eV": 6.35, "electron_affinity_eV": 2.9, "ionisation_energy_hse06_eV": 6.86, "electron_affinity_hse06_eV": 2.39, "gap_at_face_eV": 3.24, "filled_surface_states_above_valence_top_eV": 0.21, "tensile_surface_stress_averaged_over_directions_N_per_m": 0.1, "outer_atoms_move_out_from_slab_middle_A": {"H": 0.03}, "moment_within_spheres_of_topmost_atoms_μB": {"Co": 2.61}, "their_moment_within_spheres_in_the_crystal_μB": {"Co": 2.62}}, "ground_state": {"method": "r²SCAN+U+rVV10", "program": "dft", "energy_above_hull_meV_per_atom": 0, "magnetic_order": "ferromagnetic", "kind_of_order_is_decided_in_this_method": false}, "notes_on_the_results": {"notes": ["In HSE06 the crystal and the slab may have their open shells in different states, so its band edges are less sure.", "The remaining notes are on the crystal's structure and ground state.", "The magnetic order is undecided, since the lowest states are too close to rank with confidence."]}, "run_times": {"this_property": ["The learned potential PET-OMat, first guess at the structure, which DFT may not use (42 atoms): 14 s on 4 vCPUs (AMD EPYC).", "The learned potential PET-OMat, screening and relaxations of candidate slabs, 4 runs: from 4.4 min (at most 96 atoms, 1 face) to 22 min (at most 200 atoms, 9 faces) on 16 vCPUs, summing to 43 min.", "r²SCAN+U+rVV10 relaxation in a fixed cell, 9 runs (spin-polarised): from 31 s (42 atoms, 40 k-points, 6 steps) to 4.6 min (210 atoms, 6 k-points, cell with vacuum, 6 steps) on 16 vCPUs, summing to 17 min.", "r²SCAN+U+rVV10 single point, 11 runs (spin-polarised): from 11 s (42 atoms, 40 k-points) to 2.3 min (210 atoms, 8 k-points, cell with vacuum) on 16 vCPUs, summing to 7.8 min.", "r²SCAN+U+rVV10 single point with band energies, 5 runs (spin-polarised): from 9 s (42 atoms, 18 k-points, bands at 1 k-point) to 5.1 min (210 atoms, 8 k-points, bands at 17 k-points, cell with vacuum) on 16 vCPUs, summing to 9.9 min.", "HSE06 single point with band energies (42 atoms, 18 k-points, bands at 2 k-points, spin-polarised): 66 s on 16 vCPUs (AMD EPYC).", "HSE06 single point, 2 runs (spin-polarised, cell with vacuum): 3.0 min (126 atoms, 2 k-points) and 3.0 min (84 atoms, 4 k-points) on 16 vCPUs (AMD EPYC).", "Together these used 23 vCPU-hours.", "These runs were for 3 cuts of its faces together."]}}